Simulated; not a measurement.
{"formula": "Ba2SiO4", "space_group": "Pnma", "property": "point defect", "of": {"defect": "N on O's site", "site": ["O", "4c", 0.4885, 0.25, 0.584]}, "method": {"name": "HSE06 supercell at one k-point, with the atoms relaxed from where r²SCAN left them after a search in PBEsol, and corrected for its size, with r²SCAN's changes of energy in a larger supercell of 112 atoms", "program": "VASP 6.6.1, with our DFT code for the band gap and the permittivities, and pydefect 0.10.1 for the correction", "known_error": "Only two deep acceptors' levels were checked, which were 0.06 and 0.13 eV deeper than measured; those tests had no larger supercell and no relaxation in the hybrid."}, "notes": ["Only the nearest neighbours are listed, so longer bonds may be left out. An element's sites are numbered in the order in which the structure lists them.", "The remaining notes are on the crystal's structure and ground state.", "The gap in r²SCAN is typically 20 to 30% too narrow, by our tests."], "caution": "Some of these results are doubtful; see the notes after them.", "values": {"host_band_gap_eV": 6.43, "stable_charges": [2, 1, 0, -1], "transition_levels": [{"charges": "+2/+1", "above_valence_band_eV": 1.58, "below_conduction_band_eV": 4.85}, {"charges": "+1/0", "above_valence_band_eV": 1.91, "below_conduction_band_eV": 4.52}, {"charges": "0/-1", "above_valence_band_eV": 2.7, "below_conduction_band_eV": 3.73}], "capture_of_a_carrier": {"charge_before": 0, "captures": "electron", "zero_phonon_line_eV": 3.73, "relaxation_energy_eV": 1.21, "mean_phonon_energy_meV": 59, "huang_rhys_factor": 20.4, "classical_barrier_to_nonradiative_capture_eV": 1.32, "emission_peak_if_radiative_eV": 2.52, "emission_width_at_300_K_eV": 0.7}}, "structure": {"cell": {"a": 7.521, "b": 5.802, "c": 10.257}, "sites": [["Ba", "4c", 0.0086, 0.25, 0.1943], ["Ba", "4c", 0.3389, 0.25, 0.9155], ["Si", "4c", 0.272, 0.25, 0.5794], ["O", "4c", 0.1941, 0.25, 0.4291], ["O", "4c", 0.4885, 0.25, 0.584], ["O", "8d", 0.1929, 0.0189, 0.6498]], "relaxed_in": "r²SCAN", "starting_structure": "a calculated one from the Materials Project"}, "ground_state": {"method": "r²SCAN", "program": "our DFT code", "energy_above_hull_meV_per_atom": 0, "magnetic_order": "none"}, "notes_on_the_results": {"notes": ["Charges from +3 to −1 were calculated, in a supercell of 56 atoms whose images lie 9.5 Å apart. There, at one mean-value k-point, away from Γ, VASP relaxed 70 defect structures with PBEsol, and then, with r²SCAN, the best at each charge that the defect held. A relaxation stops, often at its first step in the second functional, once it is predicted to gain under 4 meV more in the first or 8 meV in the second, and that gain is counted. One that runs out of steps may have up to 50 meV left. The size correction (after Kumagai and Oba) uses a static permittivity of 12.5 to 18.2 by axis. Each of three sites of O had its own search through the charges. The numbers here are for the site O2, on which the defect costs least in r²SCAN, to within 0.05 eV, at a charge of 0.", "VASP then relaxed the perfect cell and five of the defect's structures in HSE06, on the same lattice. The perfect cell's atoms moved by up to 0.02 Å, which gained 0.01 eV, and the defect's structures were given the same moves beforehand. The valence-band top is the perfect cell's highest level, moved by r²SCAN's step from its k-point to the true top. The gap of 6.43 eV is HSE06's by our DFT code on r²SCAN's structure, plus the 0.01 eV by which relaxing widened it at the cell's k-point.", "With r²SCAN, VASP also relaxed the states that are stable or nearly so in a larger supercell, of 112 atoms whose images lie 12.7 Å apart, and corrected them likewise. That changed their energies by −0.16 eV at +3, −0.11 eV at +2, −0.07 eV at +1, −0.01 eV at 0 and 0.00 eV at −1. HSE06 wasn't run in that cell, and its energies at those charges are given the same changes.", "As the Fermi level rises through the gap, the defect's charge goes from +2 to +1, then 0, then −1. (+2/+1) lies 1.58 eV above the valence-band top and 4.85 eV below the conduction-band bottom. (+1/0) lies 1.91 eV above the valence-band top and 4.52 eV below the conduction-band bottom. (0/−1) lies 2.70 eV above the valence-band top and 3.73 eV below the conduction-band bottom.", "Counting from the valence-band top, the study from r²SCAN's energies, in HSE06's gap of 6.42 eV on r²SCAN's structure, has (+2/+1) at 1.50 eV; (+1/0) at 1.61 eV; (0/−1) at 2.72 eV.", "At a charge of −1, it has 1 Si at 1.67 Å, where O had 1 Si at 1.63 Å. At a charge of 0, with one unpaired electron and 82% of the atoms' spin on one N, it has 1 Si at 1.72 Å, where O had 1 Si at 1.63 Å. At a charge of +1, it has 1 O at 1.55 Å and 1 Si at 1.78 Å, where O had 1 Si at 1.63 Å, and lies 0.9 Å off the site, and 2 O atoms have moved 0.8 to 1.0 Å off their sites. At a charge of +2, with one unpaired electron and 68% of the atoms' spin on one N, it has 1 O at 1.39 Å, where O had 1 Si at 1.63 Å (of which 1 Si is now 1.86 Å away), and lies 0.9 Å off the site, and 2 O atoms have moved 0.9 to 1.1 Å off their sites.", "The defect's own relaxation in HSE06 gained 0.27 eV at +3, 0.02 eV at +2, 0.02 eV at +1, 0.02 eV at 0 and 0.00 eV at −1.", "At a charge of 0 the defect can capture an electron from the conduction-band bottom, which frees 3.73 eV. The atoms then move, by 3.9 amu^½ Å in mass-weighted distance, and give 1.21 eV to phonons, so the emission peaks at 2.52 eV. Of that relaxation, 0.49 eV is the correction for the cell's size, mostly for the ions' polarisation beyond it. The motion and its forces are only those within the cell. By the forces that set off that motion, the phonons' mean energy is 59 meV, and so the Huang–Rhys factor is 20. That makes the band 0.63 eV wide at half its height in the cold, and 0.70 eV at 300 K. The two states' parabolas cross 1.3 eV up, which is the classical barrier to capture without light. Any error in HSE06's gap passes into these energies. Stiff modes rule the phonons' mean energy, so the Huang–Rhys factor is a lower bound. In our one test, HSE06 put the emission of C in GaN 0.6 eV too low.", "The levels on the other sites are only for information, and are from r²SCAN's energies in the first supercell, counted from HSE06's valence-band top. On O1 it costs 0.05 eV less in mid-gap, and has (+2/+1) at 0.50 eV; (+1/0) at 1.39 eV; (0/−1) at 2.57 eV. On O3 it costs 0.04 eV more in mid-gap, and has (+3/0) at 1.08 eV; (0/−1) at 2.68 eV.", "HSE06 often makes so wide a gap too narrow, by a few tenths of an eV or, in the widest, by over 2 eV, so levels may lie further from one edge or both than is given, and one just inside the true gap may be missed."]}, "run_times": {"this_property": ["Our DFT code, r²SCAN single point (28 atoms, 24 k-points): 45 s on 4 vCPUs (AMD EPYC 7571).", "Our DFT code, HSE06 single point with band energies (28 atoms, 18 k-points, bands at 7 k-points): 2.0 min on 16 vCPUs (AMD EPYC 9R45).", "Our DFT code, r²SCAN single point with band energies (28 atoms, 54 k-points, bands at 4 k-points): 20 s on 4 vCPUs (Intel Xeon 6975P-C).", "Our DFT code, r²SCAN DFPT Γ-point phonons, permittivity and Born charges with their ground state (28 atoms, 24 k-points, further k-points of its own for the field's response): 4.1 min on 4 vCPUs (Intel Xeon 6975P-C).", "pydefect, finite-size charge corrections, 83 runs: 2 to 4 s each on 4 vCPUs, summing to 3.5 min.", "Its runs, timed or not, include those on the perfect crystal, and the semilocal search for the defect's structures."]}}